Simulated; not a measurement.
{"formula": "BaAsN", "space_group": "P-6m2", "property": "Bader charges", "method": {"name": "r²SCAN+rVV10, with Bader's analysis of the density", "program": "our DFT code", "known_error": "In our tests on over 100 crystals, our DFT code's and VASP's mean charges of an element differed by 0.01 e in the median, and by about 0.3 e at most, in perchlorates, where our DFT code's match a calculation with all the electrons."}, "notes": ["Sites are numbered by element in the order of the structure's list, and are given only where an element's atoms differ by 0.05 e or more.", "A Bader charge is not an oxidation state: in a salt it's usually smaller, and in an alloy it also counts how the atoms share the space.", "Our own script averages the atoms' charges, and gives any maximum of the density on a bond between two like atoms of a non-metal or metalloid to those atoms."], "caution": "The crystal's structure or ground state is in some doubt; see the notes after the results.", "values": {"mean_charges_e": {"Ba": 1.37, "As": -1.03, "N": -0.33}, "charges_of_unlike_sites_e": {"Ba1": 1.3, "Ba2": 1.43}, "mean_basin_volumes_Å3": {"Ba": 28.0, "As": 37.2, "N": 12.8}}, "structure": {"cell": {"a": 5.246, "c": 6.539}, "sites": [["Ba", "1a", 0, 0, 0], ["Ba", "1d", "1/3", "2/3", 0.5], ["As", "2i", "2/3", "1/3", 0.1908], ["N", "2g", 0, 0, 0.4128]], "relaxed_in": "r²SCAN+rVV10", "starting_structure": "a calculated one from the Alexandria database"}, "ground_state": {"method": "r²SCAN+rVV10", "program": "our DFT code", "energy_above_hull_meV_per_atom": 27, "magnetic_order": "none"}, "notes_on_the_results": {"notes": ["The remaining notes are on the crystal's structure and ground state.", "In r²SCAN+rVV10, a gap as narrow as this crystal's is often half the real one, or less."]}, "run_times": {"this_property": ["Our DFT code, r²SCAN+rVV10 single point with Bader charges (6 atoms, 294 k-points): 12 s on 4 vCPUs (AMD EPYC)."]}}